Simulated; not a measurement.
{"formula": "Ba5Bi5Sb2", "space_group": "C2/m", "property": "plasma frequency and Fermi velocity", "method": {"name": "r²SCAN+rVV10", "program": "The DFT code and BoltzTraP2 26.3.1", "known_error": "In our tests on 28 metals, its plasma frequencies missed the measured ones by 13% in the median and were mostly too high, most of all in the magnets Fe and FeSn, at 1.7 and 2.6 times the measured."}, "notes": ["BoltzTraP2 interpolated the bands from 352 irreducible k-points. The sums over the Fermi surface are at 300 K, without spin–orbit coupling. The plasma frequency is Drude's, unscreened. All electrons are taken to have one mean free path λ, which isn't calculated. Correlations that make electrons heavier are left out."], "structure": {"cell": {"a": 18.501, "b": 5.141, "c": 13.473, "beta": 132.25}, "sites": [["Ba", "2a", 0, 0, 0], ["Ba", "4i", 0.1203, 0, 0.4258], ["Ba", "4i", 0.2036, 0, 0.8267], ["Bi", "2d", 0, 0.5, 0.5], ["Bi", "4i", 0.2633, 0, 0.3196], ["Bi", "4i", 0.4355, 0, 0.1833], ["Sb", "4i", 0.3712, 0, 0.7524]], "relaxed_in": "r²SCAN+rVV10", "starting_structure": "a calculated one from the Alexandria database"}, "values": {"plasma_frequency_eV": 1.5, "rms_fermi_velocity_1e5_m_per_s": 3.56, "resistivity_times_mean_free_path_1e-16_ohm_m2": 85.0, "lowest_plasma_frequency_eV": 0.62, "highest_plasma_frequency_eV": 1.89, "resistivity_times_mean_free_path_along_best_axis_1e-16_ohm_m2": 55.5, "resistivity_times_mean_free_path_along_worst_axis_1e-16_ohm_m2": 391}, "ground_state": {"method": "r²SCAN+rVV10", "program": "dft", "energy_above_hull_meV_per_atom": 92, "magnetic_order": "none"}, "notes_on_the_results": {"notes": ["The plasma frequency is 1.89 eV at 7° from a, 1.67 along b and 0.62 at 7° from the normal to the ab plane, with a root mean square of 1.50. On their own k-mesh, these sums have 0.27 states per eV and atom at the Fermi level.", "The resistivity times λ is 55.5 × 10⁻¹⁶ Ω m² at 7° from a, 68.0 along b and 391 at 7° from the normal to the ab plane, with a harmonic mean of 85.0.", "The remaining notes are on the crystal's structure and ground state.", "Spin–orbit coupling takes the ground state's density of states at the Fermi level from 0.28 to 0.36 per eV per atom."]}, "run_times": {"this_property": ["r²SCAN+rVV10 single point with band energies, 5 runs (12 atoms, 120 k-points): from 14 s (bands at 50 k-points) to 54 s (bands at 320 k-points) on 16 vCPUs, summing to 3.0 min.", "BoltzTraP2, band interpolation and Boltzmann transport, 3 runs (12 atoms): from 2 s (5 bands, 50 irreducible k-points) to 3 s (5 bands, 352 irreducible k-points) on 4 vCPUs (Intel Xeon), summing to 7 s.", "Together these used 49 vCPU-minutes."]}}